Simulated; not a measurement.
{"formula": "BaAl2Te4", "space_group": "P4/nbm", "property": "lattice thermal conductivity", "of": {"temperature_K": 600}, "method": {"name": "the phonons' Boltzmann equation with three-phonon, four-phonon and isotope scattering, and wave-like tunnelling between branches, on forces from r²SCAN+rVV10", "program": "The DFT code, phono3py 4.13 and FourPhonon 1.3, with our own scripts for the force constants", "known_error": "In our test of r²SCAN near 300 K on 44 crystals that are bonded in three dimensions, it lay typically 13% above single crystals' measured values and 50% above polycrystals', and one in ten was off by a factor of 2."}, "notes": ["The conductivity is a mean over directions, for the perfect lattice as it is at 0 K, whether or not that survives to this temperature.", "The force constants were fitted to the forces in 72 randomly displaced supercells, with Born charges found by perturbation theory with r²SCAN.", "The strongest bonds set the cubic forces' share, which says little of a loosely held atom.", "The carriers' medians are weighted by the heat that each mode carries, and that of the free path needn't be the product of the other two. These medians follow whichever modes still carry the heat, so more scattering can raise them.", "Branches are counted from the lowest at each wavevector.", "The phonons' mesh has 539 wavevectors, and a listed mode's share of the heat is that of all its equivalent wavevectors together. The modes nearest Γ also stand for the longer waves that the mesh misses, so their shares, and those of the lowest frequencies, depend on the mesh. The four-phonon rates are sampled at random, so the lifetime and share of a mode that is scattered mostly that way can be far off.", "Tunnelling between branches is in the conductivity, and is left out of the shares of the heat and of the medians.", "The grains' walls are taken to scatter every phonon. The values by axis within one grain have the bulk crystal's tunnelling.", "Wavevectors q are in the reciprocal axes of the conventional cell.", "The values leave out spin–orbit coupling.", "The remaining notes are on the crystal's structure and ground state.", "The gap in r²SCAN+rVV10 is typically 20 to 30% too narrow, by our tests.", "With spin–orbit coupling a gap in r²SCAN+rVV10 is usually too narrow, so it needn't be nearer the real one than the gap without."], "caution": "Some of these results are doubtful; see the notes after them.", "structure": {"origin_choice": 2, "cell": {"a": 8.551, "c": 6.709}, "sites": [["Ba", "2a", 0.25, 0.25, 0], ["Al", "2c", 0.75, 0.25, 0], ["Al", "2d", 0.75, 0.25, 0.5], ["Te", "8m", 0.0821, 0.9179, 0.2513]], "relaxed_in": "r²SCAN+rVV10", "starting_structure": "a measured one from the Crystallography Open Database"}, "values": {"conductivity_W_per_m_K": 1.0, "conductivity_by_axis_W_per_m_K": {"a": 0.77, "b": 0.77, "c": 1.5}, "isotopically_pure_conductivity_W_per_m_K": 1.0, "conductivity_in_100_nm_grains_W_per_m_K": 0.82, "conductivity_by_axis_within_one_100_nm_grain_W_per_m_K": {"a": 0.62, "b": 0.62, "c": 1.2}, "frequency_below_which_heat_is_carried_in_100_nm_grains_cm-1": {"50%": 38, "90%": 302}, "percent_of_heat_by_the_lowest_three_branches_in_100_nm_grains": 49, "lattice_thermal_diffusivity_mm2_per_s": 0.88, "isochoric_heat_capacity_MJ_per_m3_K": 1.16, "heat_carriers": {"median_free_path_nm": 15, "median_speed_km_per_s": 1.6, "median_lifetime_ps": 8.4, "percent_of_heat_capacity_that_carries_half_the_heat": 1.3}, "frequency_below_which_heat_is_carried_cm-1": {"50%": 32, "90%": 289}, "percent_of_heat_by_frequency_cm-1": {"0 to 50": 69, "50 to 100": 18, "100 to 150": 3, "150 to 200": 0, "200 to 250": 0, "250 to 300": 2, "300 to 350": 8, "over 350": 1}, "percent_of_heat_by_branch": {"1": 17, "2": 23, "3": 18, "4": 9, "5": 2, "6": 1, "7 to 42": 29}, "modes_that_carry_the_most_heat": [{"branch": 3, "at": "q = (0, 0, 1/11)", "equivalent_wavevectors": 2, "frequency_cm-1": 17, "speed_km_per_s": 3.6, "lifetime_ps": 74, "percent_of_heat": 5.0}, {"branch": 3, "at": "q = (1/7, 0, 1/11)", "equivalent_wavevectors": 8, "frequency_cm-1": 23, "speed_km_per_s": 3.1, "lifetime_ps": 18, "percent_of_heat": 3.8}, {"branch": 2, "at": "q = (1/7, 0, 1/11)", "equivalent_wavevectors": 8, "frequency_cm-1": 14, "speed_km_per_s": 1.8, "lifetime_ps": 39, "percent_of_heat": 2.9}, {"branch": 2, "at": "q = (1/7, 0, 0)", "equivalent_wavevectors": 4, "frequency_cm-1": 10, "speed_km_per_s": 1.9, "lifetime_ps": 57, "percent_of_heat": 2.7}, {"branch": 3, "at": "q = (1/7, 0, 0)", "equivalent_wavevectors": 4, "frequency_cm-1": 16, "speed_km_per_s": 2.8, "lifetime_ps": 22, "percent_of_heat": 2.4}, {"branch": 1, "at": "q = (1/7, 0, 1/11)", "equivalent_wavevectors": 8, "frequency_cm-1": 13, "speed_km_per_s": 1.8, "lifetime_ps": 31, "percent_of_heat": 2.1}, {"branch": 2, "at": "q = (1/7, 1/7, 1/11)", "equivalent_wavevectors": 8, "frequency_cm-1": 17, "speed_km_per_s": 1.8, "lifetime_ps": 32, "percent_of_heat": 2.0}, {"branch": 1, "at": "q = (1/7, 0, 0)", "equivalent_wavevectors": 4, "frequency_cm-1": 10, "speed_km_per_s": 1.7, "lifetime_ps": 50, "percent_of_heat": 2.0}], "heat_capacity_weighted_anharmonic_linewidth_percent_of_frequency": 2.6, "cubic_forces_at_classical_thermal_displacements_percent_of_harmonic": 27, "four_phonon_percent_of_heat_carrying_phonons_scattering": 16, "tunnelling_percent_of_conductivity": 10}, "ground_state": {"method": "r²SCAN+rVV10", "program": "dft", "energy_above_hull_meV_per_atom": 0, "magnetic_order": "none"}, "notes_on_the_results": {"notes": ["The conductivity would be 25% higher without four-phonon scattering, and 1% lower in the relaxation-time approximation.", "Our own correction for the longest sound waves, which phono3py's mesh samples poorly, gives 10% of the conductivity.", "Tunnelling isn't calculated again for the mean values without four-phonon scattering, with one isotope of each element and in grains, but is held at 0.10 W/(m K).", "By the fitted force constants, the lowest optical mode at Γ is 30 cm⁻¹, with 57% of its kinetic energy on Ba and 43% on Te; and the lowest mode of the waves that double the cell, at X, is 30 cm⁻¹, with 69% of its kinetic energy on Te and 24% on Ba. Under 40 cm⁻¹ the fit can be off by tens of cm⁻¹, and can hide a weak instability.", "A separate calculation of its harmonic spectrum, by frozen waves, found no imaginary mode at its own wavevectors."]}, "run_times": {"this_property": ["Drawing of randomly displaced supercells: 1 s on 4 vCPUs (Intel Xeon).", "r²SCAN+rVV10 single point, 76 runs: from 9 s (42 atoms, 4 k-points) to 44 s (70 atoms, 9 k-points) on 16 vCPUs (AMD EPYC), summing to 23 min.", "r²SCAN DFPT permittivity and Born charges with their ground state (14 atoms, 36 k-points, further k-points of its own for the field's response): 49 s on 16 vCPUs (AMD EPYC).", "phono3py and FourPhonon, phonon Boltzmann transport with three-phonon scattering and randomly sampled four-phonon processes, after a fit of force constants to given forces (14 atoms, 539 three-phonon q-points): 2.2 min on 16 vCPUs (Intel Xeon).", "Together these used 7.0 vCPU-hours."]}}